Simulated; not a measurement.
{"formula": "NaTlIn2Br8", "space_group": "R32", "property": "effective masses", "method": {"name": "r²SCAN+rVV10 without spin–orbit coupling or phonons, as the bare bands' conductivity masses, averaged over each edge's carriers at 300 K", "program": "The DFT code and BoltzTraP2 26.3.1", "known_error": "In our tests against HSE06 with spin–orbit coupling, r²SCAN's mean masses were 8% off for the electrons of 12 semiconductors and 13% off for the holes of nine, which were mostly too light."}, "notes": ["A carrier's mass is the harmonic mean over directions.", "The distance to the next band is the least at one k-point, among the states within 0.1 eV of the edge.", "Spin–orbit coupling on its heavy atoms can change the masses markedly.", "Coordinates of k are in the reciprocal axes of the conventional cell.", "The remaining notes are on the crystal's structure and ground state.", "Without spin–orbit coupling, the gap in r²SCAN+rVV10 of a halide of Tl or Pb is typically about 10% too narrow.", "With spin–orbit coupling a gap in r²SCAN+rVV10 is usually too narrow, so it needn't be nearer the real one than the gap without."], "values": {"electron_mass_mₑ": 0.64, "electron_masses_by_direction_mₑ": {"in the ab plane": 0.51, "along c": 1.3}, "electron_density_of_states_mass_mₑ": 0.67, "effective_density_of_conduction_states_at_300_K_per_cm3": 1.4e+19, "conduction_bottom_at": "Γ", "distance_to_the_next_conduction_band_eV": 0.37, "hole_mass_mₑ": 2.5, "hole_masses_by_direction_mₑ": {"in the ab plane": 2.4, "along c": 2.7}, "hole_density_of_states_mass_mₑ": 2.9, "effective_density_of_valence_states_at_300_K_per_cm3": 1.3e+20, "valence_top_at": "near k = (0, 0, 0.75)", "distance_to_the_next_valence_band_eV": 0.0}, "structure": {"cell": {"a": 6.791, "c": 30.39}, "sites": [["Na", "3a", 0, 0, 0], ["Tl", "3b", 0, 0, 0.5], ["In", "6c", 0, 0, 0.2451], ["Br", "6c", 0, 0, 0.1625], ["Br", "18f", 0.0101, 0.3132, 0.6031]], "relaxed_in": "r²SCAN+rVV10", "starting_structure": "a calculated one from the Alexandria database"}, "ground_state": {"method": "r²SCAN+rVV10", "program": "dft", "energy_above_hull_meV_per_atom": 62, "magnetic_order": "none"}, "run_times": {"this_property": ["r²SCAN+rVV10 single point with band energies, 5 runs (12 atoms, 25 k-points): from 9 s (bands at 28 k-points) to 58 s (bands at 320 k-points) on 16 vCPUs (Intel Xeon), summing to 2.7 min.", "r²SCAN+rVV10 single point with band energies, 2 runs (12 atoms, 25 k-points): 10 s (bands at 1 k-point) and 17 s (bands at 10 k-points) on 4 vCPUs (Intel Xeon).", "BoltzTraP2, band interpolation and Boltzmann transport (12 atoms, 9 bands, 234 irreducible k-points): 11 s on 4 vCPUs (AMD EPYC).", "Together these used 46 vCPU-minutes."]}}